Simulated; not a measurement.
{"material": "amorphous Zn₄₉Si₃₀In₂₁ oxide", "nominal_atomic_percent": {"In": 8.73, "O": 58.42, "Si": 12.47, "Zn": 20.37}, "how_its_cells_were_made": "The learned potential PET-MAD-S 1.6 cooled 6 melts of about 98 atoms (starting temperature 3400 to 4000 K) at 75 to 88 K/ps, with its pressure corrected to DFT's, to 45% of their starting temperature, and then to 300 K in a few ps. VASP, in r²SCAN+rVV10 without spin, then relaxed each glass's atoms and volume at 0 K. Springs kept the hot anions from pairing. So fast a quench leaves more disorder than a real glass has, and the composition may really crystallise or unmix.", "cell": "Number 1 of 6. One cell's values scatter about the glass's.", "atoms_in_the_cell": {"In": 8, "O": 56, "Si": 12, "Zn": 20}, "structure": {"method": "A learned potential's quench, last relaxed in r²SCAN+rVV10 by our DFT code.", "cubic_cell_side_angstrom": 10.619, "positions_angstrom": {"In": [[0.65, 1.27, 8.02], [1.03, 6.39, 4.22], [9.89, 0.84, 1.17], [0.24, 8.83, 9.51], [3.15, 6.16, 9.37], [3.7, 9.64, 8.47], [6.62, 4.85, 2.18], [2.26, 1.11, 0.02]], "O": [[4.43, 3.98, 9.36], [8.22, 10.41, 0.6], [5.1, 6.68, 9.62], [2.83, 3.77, 6.54], [6.95, 6.65, 0.99], [1.0, 1.78, 1.48], [0.68, 9.84, 7.31], [5.97, 2.95, 3.36], [2.28, 5.1, 0.25], [7.26, 7.23, 8.17], [5.35, 0.17, 2.03], [7.86, 8.5, 3.03], [10.21, 2.77, 7.14], [7.8, 4.9, 7.03], [6.6, 8.73, 10.15], [10.37, 0.29, 9.58], [4.66, 4.74, 1.44], [9.7, 7.52, 0.17], [5.19, 5.01, 6.37], [1.11, 8.01, 5.58], [7.08, 6.01, 3.9], [3.1, 6.27, 7.24], [1.36, 2.85, 9.5], [0.01, 5.15, 5.69], [1.14, 9.69, 0.63], [8.07, 1.3, 2.82], [8.53, 7.63, 5.44], [7.99, 3.19, 4.86], [3.11, 2.76, 3.59], [10.07, 7.41, 7.92], [0.05, 1.97, 4.14], [1.58, 0.08, 5.08], [0.28, 10.13, 2.94], [8.96, 2.33, 10.57], [8.25, 4.67, 9.61], [9.5, 10.39, 5.14], [4.77, 8.16, 1.28], [8.33, 9.56, 8.2], [2.68, 0.92, 8.56], [1.33, 7.66, 2.44], [8.47, 4.23, 1.79], [7.39, 1.68, 8.12], [6.72, 0.79, 4.91], [6.24, 2.9, 0.5], [9.65, 6.55, 3.28], [10.43, 4.56, 0.33], [5.73, 9.61, 7.85], [1.0, 5.28, 8.67], [3.71, 2.38, 0.81], [2.98, 9.78, 2.42], [2.21, 8.07, 9.04], [3.15, 5.67, 4.62], [4.6, 1.67, 6.68], [3.85, 10.21, 10.54], [3.26, 9.28, 6.52], [1.25, 4.89, 2.77]], "Si": [[8.89, 3.89, 0.28], [6.95, 8.78, 8.52], [7.21, 2.07, 3.99], [5.8, 7.46, 0.23], [4.75, 3.5, 0.28], [1.13, 4.35, 10.02], [1.75, 9.43, 6.1], [3.59, 5.21, 6.11], [0.15, 0.38, 4.35], [8.28, 7.16, 3.9], [1.46, 9.22, 2.14], [4.29, 9.72, 1.42]], "Zn": [[9.42, 9.02, 6.62], [3.64, 2.26, 5.27], [4.47, 1.84, 2.59], [8.24, 8.48, 1.1], [6.28, 0.8, 6.84], [6.16, 5.65, 8.0], [3.21, 4.76, 2.76], [1.23, 2.98, 2.91], [6.89, 1.18, 1.13], [9.83, 3.35, 5.24], [9.16, 6.17, 6.59], [8.4, 0.64, 9.3], [1.31, 7.07, 7.42], [0.0, 6.21, 1.57], [6.83, 4.72, 5.35], [3.83, 2.62, 8.12], [8.83, 6.5, 9.32], [7.87, 10.14, 3.97], [8.27, 3.31, 8.0], [0.99, 4.17, 7.09]]}}, "density": {"method": "The volume that VASP's r²SCAN+rVV10 gave after the learned potential's quench.", "known_error": "It was 4% from the measured density (root mean square) in 45 oxide glasses and dense films.", "g_per_cm3": 4.8}, "thermal_conductivity": {"method": "Calculated by the harmonic theory of Allen and Feldman, in r²SCAN+rVV10 without spin, by our plane-wave PAW DFT code. That relaxed the cell's atoms again at its volume, to 0.003 eV/Å, and found its force constants by perturbation theory, at 500 eV and Γ. They were interpolated to 4×4×4 wavevectors, with the long-ranged forces of the Born charges. A mode's diffusivity sums its couplings to the others by the heat flux, and we gave that sum's delta function a Gaussian's standard deviation of 1.2 meV, which is four spacings of the lower half of the modes. The modes have Bose–Einstein statistics, and the structure is frozen at every temperature. Anharmonicity, the long free paths of sound waves, any electrons' heat and a film's interfaces are left out.", "known_error": "It usually reads low, and it failed its check on films. For about 55 bulk oxide glasses at room temperature, it gave a median 0.8 of the measured value, and 0.65 to 1.1 for eight in ten. About a quarter of those were measured as diffusivities, which we multiplied by our own heat capacities. For 19 oxide and nitride films the median was 0.8 too, but that range was 0.5 to 1.6, and it predicted the changes between one laboratory's films no better than assuming none. In–Zn and In–Ga–Zn oxides read 0.45 to 0.75, and no oxide of Hf or Zr could be checked. Other temperatures are nearly unchecked, and the cold values can be much lower still, as Si₃N₄'s was at 100 K.", "at_300_k_w_per_m_k": 0.66, "along_x_y_and_z_at_300_k_w_per_m_k": [0.665, 0.675, 0.639], "by_temperature_w_per_m_k": {"100 K": 0.395, "150 K": 0.505, "200 K": 0.576, "250 K": 0.625, "300 K": 0.66, "400 K": 0.705, "500 K": 0.731, "600 K": 0.748}}, "dielectric_response": {"method": "Perturbation theory in r²SCAN+rVV10 by our DFT code, on a shifted 2×2×2 mesh, with the ions' part from the harmonic modes at Γ. One soft mode can dominate that part in a cell.", "known_error": "These weren't themselves checked against measurements. In 356 oxide cells both constants were a median 2% above those of a method in VASP, whose static constant erred by about 25% against measured oxides. That one was 1.6 to 1.8 times too high for five of nine films with much La or Zr, and only 0.4 to 0.6 of the four highest measured constants, those of Nb₂O₅, SrTa₂O₆, LaLuO₃ and a bismuth borate.", "electronic_dielectric_constant": 3.37, "static_dielectric_constant": 11.0, "mean_born_charges_e": {"In": 3.18, "O": -1.89, "Si": 3.17, "Zn": 2.11}}, "run_times": ["r²SCAN+rVV10 relaxation, perturbation theory with a field and Allen–Feldman sums in our DFT code (96 atoms): 511 s on 16 vCPUs (AMD EPYC)."]}